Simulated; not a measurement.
{"formula": "HfPd3", "space_group": "P6_3/mmc", "property": "a calculation that gave no result", "of": "relaxed structure and ground state", "method": {"name": "HSE06", "program": "VASP 6.6.1", "in_general": "The crystal is relaxed with density functional theory in VASP, a plane-wave PAW code, using HSE06, a hybrid functional with a quarter of exact exchange at short range, with spin. DFT starts from a learned potential's guess (PET-MAD or PET-OMat) where that lies near the starting structure, and from the starting structure too where the guess goes far. A few collinear magnetic orders are tried wherever a moment survives, and the relaxation keeps the starting symmetry unless such an order lowers it. All this is at 0 K, for perfectly ordered crystals, without zero-point energy, spin–orbit coupling, a Hubbard U or long-range dispersion forces. VASP gives the energies, forces and stresses, and our own optimiser moves the atoms and the cell, with the stress corrected for the finite cutoff."}, "notes": ["Its times may leave out other runs that it had begun."], "structure": {"relaxed_in": null, "starting_structure": "a measured one from the Crystallography Open Database", "before_relaxation": {"space_group": "P6_3/mmc", "cell": {"a": 5.595, "c": 9.192}, "sites": [["Hf", "2a", 0, 0, 0], ["Hf", "2c", "1/3", "2/3", 0.25], ["Pd", "6g", 0.5, 0, 0], ["Pd", "6h", 0.833, 0.666, 0.25]]}}, "notes_on_the_results": {"notes": ["The cell is over our size limit for HSE06 in VASP, which counts its volume, electrons and k-points."]}, "run_times": {"this_calculation": ["VASP, r²SCAN single point, 3 runs (16 atoms, light settings): from 9.7 min (144 k-points) to 21 min (144 k-points, spin-polarised) on 4 vCPUs (AMD EPYC), summing to 40 min.", "VASP, r²SCAN single point (16 atoms, 245 k-points): 4.8 min on 16 vCPUs (AMD EPYC).", "The learned potential PET-OMat, finite-difference Hessian to precondition DFT's relaxation, 2 runs (16 atoms): 8 to 14 s each on 4 vCPUs (AMD EPYC).", "VASP, r²SCAN relaxation, 2 runs (16 atoms, 2 steps): 6.3 min (108 k-points) and 9.7 min (245 k-points) on 16 vCPUs (AMD EPYC).", "Together these used 8.3 vCPU-hours."]}}